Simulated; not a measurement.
{"formula": "NbCoRh2", "space_group": "P4/mmm", "property": "electric field gradients and quadrupole couplings", "method": {"name": "r²SCAN", "program": "dft", "known_error": "In our tests on 74 crystals, none a known magnet or with a U, 83 quadrupole couplings lay typically 10% from the measured ones, but small ones can be far off, and in four salts with nearly degenerate d orbitals Fe's Mössbauer splittings were mostly 1.6 to 3 times too large."}, "notes": ["The gradients are for atoms at rest. Vzz is the tensor's principal value of largest size. A coupling is the size of eQVzz/h, for the isotope's tabulated quadrupole moment Q (Stone, IAEA, INDC(NDS)-0833, 2021).", "The remaining notes are on the crystal's structure and ground state.", "r²SCAN puts the magnetic metals Cr, Fe and Co too low in energy beside many of their compounds, so one that has been made can seem unstable, most of all where that element is among its competing phases.", "r²SCAN can give a metal moments that are too large, or that the real one lacks, and can choose the wrong order."], "caution": "Some of these results are doubtful; see the notes after them.", "values": {"sites": {"Nb": {"Vzz_1e21_V_per_m2": 0.71, "asymmetry": 0.97, "isotope": "93Nb", "quadrupole_coupling_size_MHz": 5.48, "highest_NQR_line_MHz": 0.841}, "Co": {"Vzz_1e21_V_per_m2": -4.04, "asymmetry": 0.12, "isotope": "59Co", "quadrupole_coupling_size_MHz": 41.0, "highest_NQR_line_MHz": 8.77}, "Rh": {"Vzz_1e21_V_per_m2": 6.03, "asymmetry": 0.98}}}, "structure": {"cell": {"a": 3.86, "c": 3.725}, "sites": [["Nb", "1a", 0, 0, 0], ["Co", "1c", 0.5, 0.5, 0], ["Rh", "2e", 0, 0.5, 0.5]], "relaxed_in": "r²SCAN", "starting_structure": "a calculated one from the Alexandria database"}, "ground_state": {"method": "r²SCAN", "program": "dft", "energy_above_hull_meV_per_atom": 14, "magnetic_order": "antiferromagnetic", "kind_of_order_is_decided_in_this_method": false}, "notes_on_the_results": {"notes": ["At Nb, a coarser mesh of k-points changes the gradient by 5%.", "By Löwdin's projections, Nb's d orbitals hold 4.22 electrons, and dxy + dx²−y² − (dxz + dyz)/2 − dz² is +0.01, with z along the axis of Vzz. These counts move charge from anions to cations, so they compare only between sites with like neighbours, and to about 0.03 electron. A positive imbalance makes Vzz more positive, but uneven p orbitals, which aren't counted, often outweigh it.", "At Co and Rh, a coarser mesh of k-points may change the gradient by up to a quarter, or by 0.04 × 10²¹ V/m² where it is small.", "The gradients are those of the magnetic state, whose order, uneven filling of the orbitals or slight distortion can give a site a gradient or an asymmetry that the structure's symmetry forbids. Where it makes a site's atoms differ, the largest is given. Vzz runs from −0.63 to +0.71 at Nb and from −5.39 to +6.03 at Rh. An NQR line leaves out the hyperfine field of that order, which would split it.", "Where the asymmetry is near 1, Vzz's sign and axis say little.", "The remaining notes are on the crystal's structure and ground state.", "The magnetic order is undecided, since the lowest states are too close to rank with confidence.", "In its magnetic order, a distortion strains the crystal by up to 0.4%, which is averaged out in the structure that is given."]}, "run_times": {"this_property": ["r²SCAN single point with electric field gradients, 2 runs (16 atoms, spin-polarised): 93 s (392 k-points) and 2.5 min (858 k-points) on 16 vCPUs (Intel Xeon).", "r²SCAN single point (16 atoms, 936 k-points, spin-polarised): 76 s on 16 vCPUs (AMD EPYC).", "Together these used 85 vCPU-minutes."]}}